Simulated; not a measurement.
{"material": "amorphous Si₅₆B₄₄ oxide", "family": "silicate glasses and oxynitrides", "design": {"base": "Si", "second": "B", "second_percent": 44, "third": null, "third_percent": 0, "fourth": null, "fourth_percent": 0, "nitrogen": 0}, "nominal_atomic_percent": {"B": 15.83, "O": 64.03, "Si": 20.14}, "method": "One cell of this glass, which learned potentials quenched from the melt and DFT then relaxed. One cell's values scatter about the glass's. Springs kept the hot anions from pairing. So fast a quench leaves more disorder than a real glass has, and the composition may really crystallise or unmix. VASP then calculated the cells in r²SCAN+rVV10 at one k-point, without spin. A cell counts as relaxed if no force is over 0.15 eV/Å. A learned potential proposes how the ions follow a strain or a field, and directions in which it slides are pinned. That can leave one cell's modulus a fifth too high. The moduli are Voigt's averages, an upper bound. Neighbours are counted within 1.32 times the cation's usual distance to its three nearest anions, and their means are over the cations. The mean bond length averages each kind of bond's median. The formation energy is from the elements' crystals and molecules, whose runs had their own cutoff and k-meshes, with no correction. The electrons' responses are plain r²SCAN's. The spectrum is of independent electrons on a finer mesh, with the empty bands raised by HSE06's shift. Tauc's line is fitted where α is 30,000 to 200,000 per cm, and no gap is given where it ends well below the cells' lowest transitions. The index is at 633 nm, from ε∞ in a finite field, with that spectrum's dispersion.", "check_against_measurements": {"summary": "Against measurements on dense films and bulk glasses of oxides and oxynitrides, this method's mean error, and its root-mean-square error in a change, were: density 1% low and 5% (45 cases); Young's modulus 18% low and 21% (29 cases); index 1% high and 3% (34 cases); dielectric constant κ 3% low and 37% (76 cases); Tauc gap 13% low and 23% (31 cases, and 1 with no value). Over amorphous materials of all sorts, they were 1% high and 2% for 50 bond lengths, and 1% high and 13% for 53 coordination numbers. No formation energy or thermal conductivity was compared.", "properties": {"density": {"bar": "met", "least_change_taken_as_resolved": "12%"}, "Young's modulus": {"bar": "missed, with an error in a change of 21% (23% among films), against a bar of 11% and 64% for predicting no change", "least_change_taken_as_resolved": "26%"}, "refractive index": {"bar": "missed, with an error in a change of 4.1% among films, against a bar of 3.5% and 19% for predicting no change", "least_change_taken_as_resolved": "7%"}, "dielectric constant κ": {"bar": "missed, with an error in a change of 37% (45% among films), against a bar of 15% and 90% for predicting no change", "least_change_taken_as_resolved": "57%"}, "Tauc gap": {"bar": "missed, with an error in a change of 23%, against a bar of 9% and 39% for predicting no change", "least_change_taken_as_resolved": "26%"}, "mean bond length": {"bar": "missed, with an error in a change of 2.7% among films, against a bar of 2% and 22% for predicting no change", "least_change_taken_as_resolved": "4%"}, "mean coordination number": {"bar": "missed, with an error in a change of 13% (15% among films), against a bar of 10% and 69% for predicting no change", "least_change_taken_as_resolved": "17%"}}}, "atoms_in_the_cell": {"B": 16, "O": 64, "Si": 20}, "density_g_per_cm3": 2.191, "youngs_modulus_gpa": 47.995, "mean_coordination": 3.583, "mean_bond_length_angstrom": 1.521, "formation_energy_ev_per_atom": -2.79, "static_dielectric_constant": 4.019, "refractive_index": 1.488, "tauc_gap_ev": 7.695, "bulk_modulus_gpa": 24.469, "shear_modulus_gpa": 20.457, "electronic_dielectric_constant": 2.19, "hse06_gap_between_levels_at_gamma_ev": 6.403, "failures": [], "structure_from_the_learned_potential": {"cubic_cell_side_angstrom": 11.094, "positions_angstrom": {"B": [[8.171, 3.875, 5.443], [0.443, 7.895, 8.076], [0.423, 6.465, 2.227], [4.073, 3.102, 6.728], [3.256, 6.955, 4.966], [5.12, 2.62, 2.932], [5.506, 2.6, 0.469], [7.699, 0.409, 6.276], [8.267, 1.919, 4.228], [4.804, 6.401, 6.862], [3.22, 2.884, 10.281], [7.387, 6.309, 0.378], [10.467, 4.37, 5.226], [5.597, 7.47, 1.848], [9.695, 7.352, 6.664], [10.654, 6.71, 4.432]], "O": [[6.673, 7.259, 0.999], [10.953, 7.245, 3.226], [6.123, 10.537, 4.268], [3.215, 2.046, 6.866], [8.381, 1.234, 3.069], [8.145, 9.665, 2.901], [11.08, 5.413, 4.638], [2.097, 10.295, 9.539], [5.645, 2.177, 1.726], [5.003, 3.383, 7.708], [3.839, 11.043, 5.435], [0.061, 5.444, 10.109], [4.016, 3.942, 5.657], [6.58, 0.691, 7.046], [2.152, 6.768, 5.926], [6.35, 9.246, 7.645], [8.721, 6.509, 0.036], [7.173, 8.367, 5.117], [8.938, 1.628, 9.749], [8.344, 10.307, 6.389], [5.057, 1.776, 3.995], [4.551, 6.986, 5.68], [11.027, 0.528, 8.838], [10.719, 6.973, 7.487], [6.836, 0.019, 9.567], [4.457, 3.076, 10.91], [0.045, 9.192, 8.19], [1.763, 0.258, 1.464], [4.681, 3.882, 3.042], [9.11, 4.015, 10.911], [8.22, 1.345, 5.459], [7.331, 4.099, 8.773], [11.008, 3.125, 5.123], [10.67, 5.592, 1.547], [4.493, 10.93, 8.611], [5.837, 8.347, 2.865], [3.857, 6.194, 7.842], [2.689, 8.89, 1.586], [6.778, 5.087, 0.085], [4.358, 6.957, 1.716], [1.729, 6.569, 1.922], [1.549, 4.946, 7.921], [6.056, 5.888, 7.211], [7.045, 3.756, 6.16], [3.28, 5.816, 4.004], [6.815, 2.473, 10.81], [1.597, 1.165, 4.876], [10.267, 10.883, 1.893], [1.686, 7.512, 8.446], [2.221, 3.424, 3.734], [8.545, 7.792, 7.249], [0.263, 2.004, 2.767], [8.233, 3.282, 4.184], [11.065, 1.651, 0.191], [2.938, 1.649, 9.792], [9.268, 4.543, 5.897], [1.756, 10.911, 7.054], [2.332, 3.907, 10.201], [3.043, 8.039, 4.011], [3.98, 10.873, 2.758], [7.947, 0.209, 0.776], [0.041, 3.083, 9.06], [3.975, 10.788, 0.172], [9.87, 7.395, 5.313]], "Si": [[2.972, 7.52, 2.469], [1.005, 2.459, 4.125], [9.959, 5.419, 0.114], [1.006, 4.36, 9.322], [6.036, 10.747, 8.191], [6.334, 4.328, 7.486], [3.529, 4.275, 4.144], [0.311, 0.907, 1.588], [6.851, 9.18, 3.766], [3.416, 0.085, 9.8], [7.693, 0.966, 10.503], [10.578, 1.749, 9.756], [2.294, 6.347, 7.467], [4.714, 0.186, 4.108], [2.598, 0.762, 6.077], [8.688, 11.008, 2.206], [7.592, 3.971, 10.338], [3.084, 10.421, 1.51], [7.563, 8.881, 6.598], [0.973, 10.493, 8.392]]}}, "structure_relaxed_by_dft": {"cubic_cell_side_angstrom": 11.006, "positions_angstrom": {"B": [[8.129, 3.814, 5.4], [0.409, 7.786, 8.093], [0.379, 6.441, 2.21], [4.0, 3.085, 6.698], [3.212, 6.962, 4.919], [5.149, 2.638, 2.984], [5.458, 2.579, 0.51], [7.667, 0.368, 6.211], [8.246, 1.871, 4.172], [4.794, 6.386, 6.783], [3.172, 2.879, 10.225], [7.303, 6.25, 0.346], [10.426, 4.335, 5.227], [5.529, 7.415, 1.818], [9.601, 7.247, 6.684], [10.574, 6.684, 4.435]], "O": [[6.618, 7.2, 0.994], [10.838, 7.22, 3.22], [6.148, 10.456, 4.246], [3.155, 2.016, 6.802], [8.317, 1.186, 3.01], [8.117, 9.521, 2.846], [0.012, 5.388, 4.629], [2.034, 10.226, 9.5], [5.653, 2.197, 1.771], [4.95, 3.347, 7.671], [3.851, 10.912, 5.42], [0.059, 5.426, 10.025], [3.923, 3.972, 5.665], [6.517, 0.664, 6.937], [2.13, 6.812, 5.914], [6.23, 9.129, 7.541], [8.628, 6.458, 10.975], [7.135, 8.233, 5.056], [8.824, 1.635, 9.628], [8.289, 10.164, 6.37], [5.068, 1.788, 4.042], [4.529, 6.981, 5.605], [10.896, 0.528, 8.712], [10.604, 6.842, 7.523], [6.741, 10.993, 9.45], [4.38, 3.036, 10.903], [11.0, 9.081, 8.168], [1.802, 0.352, 1.45], [4.732, 3.913, 3.102], [9.038, 3.956, 10.847], [8.235, 1.287, 5.403], [7.296, 4.052, 8.682], [10.993, 3.1, 5.128], [10.528, 5.558, 1.555], [4.399, 10.852, 8.482], [5.748, 8.304, 2.831], [3.865, 6.197, 7.786], [2.677, 8.877, 1.535], [6.698, 5.022, 0.073], [4.294, 6.892, 1.68], [1.675, 6.559, 1.869], [1.571, 4.904, 7.832], [6.038, 5.837, 7.104], [6.985, 3.675, 6.09], [3.179, 5.805, 3.978], [6.731, 2.426, 10.711], [1.617, 1.107, 4.786], [10.228, 10.774, 1.846], [1.67, 7.441, 8.459], [2.257, 3.365, 3.658], [8.43, 7.658, 7.249], [0.229, 2.024, 2.735], [8.215, 3.237, 4.134], [10.968, 1.653, 0.149], [2.888, 1.665, 9.685], [9.214, 4.484, 5.887], [1.728, 10.765, 6.985], [2.29, 3.906, 10.145], [2.997, 8.034, 3.953], [4.009, 10.832, 2.738], [7.893, 0.155, 0.728], [0.014, 3.086, 8.937], [3.988, 10.756, 0.148], [9.815, 7.361, 5.342]], "Si": [[2.921, 7.499, 2.412], [1.025, 2.428, 4.079], [9.864, 5.379, 0.104], [0.995, 4.344, 9.231], [5.938, 10.641, 8.072], [6.287, 4.275, 7.409], [3.504, 4.279, 4.126], [0.318, 0.931, 1.55], [6.818, 9.074, 3.722], [3.364, 0.107, 9.702], [7.604, 0.926, 10.384], [10.464, 1.752, 9.63], [2.295, 6.327, 7.434], [4.734, 0.192, 4.108], [2.58, 0.709, 6.02], [8.646, 10.874, 2.154], [7.53, 3.909, 10.249], [3.103, 10.401, 1.493], [7.481, 8.749, 6.549], [0.929, 10.385, 8.325]]}}, "run_times": ["melt and quench on the learned potential PET-MAD-S 1.6, 5 runs (100 to 103 atoms): 2,860 to 8,639 s each on 4 vCPUs (AMD EPYC, Intel Xeon).", "r²SCAN+rVV10 relaxation in VASP, 6 runs (100 to 103 atoms): 281 to 1,478 s each on 16 vCPUs (AMD EPYC, Intel Xeon).", "r²SCAN response to a field in VASP, 4 runs (100 to 103 atoms): 679 to 1,328 s each on 16 vCPUs (AMD EPYC, Intel Xeon).", "r²SCAN response to a field in VASP (again, by damped steps, as the Born charges had missed their sum rule), 4 runs (100 to 103 atoms): 1,005 to 2,899 s each on 16 vCPUs (AMD EPYC, Intel Xeon).", "r²SCAN+rVV10 force constants in VASP, 4 runs (100 to 103 atoms): 400 to 661 s each on 16 vCPUs (AMD EPYC, Intel Xeon).", "r²SCAN+rVV10 elastic constants in VASP, 6 runs (100 to 103 atoms): 625 to 2,068 s each on 16 vCPUs (AMD EPYC, Intel Xeon).", "HSE06 levels in VASP, 4 runs (100 to 103 atoms): 73 to 115 s each on 16 vCPUs (AMD EPYC, Intel Xeon).", "r²SCAN optical spectrum in VASP, 4 runs (100 to 103 atoms): 391 to 436 s each on 16 vCPUs (Intel Xeon).", "melt and quench on the learned potential PET-MAD-S 1.6 (with VASP's single points, to correct its pressure) (100 atoms): 4,108 s on 4 vCPUs (AMD EPYC)."]}